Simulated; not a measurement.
{"formula": "Co2MnAl", "space_group": "Fm-3m", "property": "lattice thermal conductivity", "of": {"temperature_K": 600}, "method": {"name": "the phonons' Boltzmann equation with three-phonon, four-phonon and isotope scattering but none by electrons or spins, and wave-like tunnelling between branches, on forces from r²SCAN", "program": "The DFT code, phono3py 4.13 and FourPhonon 1.3, with our own scripts for the force constants", "known_error": "In our test on six metals, against the lattice's part in published calculations that have the electrons' scattering, three came within 15% and three were about 2 to 4 times too high, and four carbides and nitrides that we checked for their high values were 4 to 9 times too high."}, "notes": ["The crystal is taken as perfectly ordered, and any mixing of its elements on one kind of site, as in a solid solution, would usually lower the conductivity, and greatly if their masses differ widely.", "The conductivity is a mean over directions, for the perfect lattice as it is at 0 K, whether or not that survives to this temperature.", "The force constants were fitted to the forces in 72 randomly displaced supercells, without the long-range forces of Born charges, which need a gap.", "The forces are those of its ferromagnetic order at 0 K. Heat that the spins carry is left out, and so is their scattering of phonons.", "In r²SCAN the crystal has no gap, or one of under 0.1 eV. Heat that electrons carry, which is most of a good metal's, is left out, and so is their scattering of phonons. In our test, InAs, InSb and black phosphorus, whose calculated gaps are under 0.1 eV, came within 13% of their measured conductivities. Cu, TiC and θ-TaN came within 15% of the lattice's part in published calculations that have that scattering, but W was 4 times as high. Al was about 2 to 3.5 times as high as published even without it.", "The strongest bonds set the cubic forces' share, which says little of a loosely held atom.", "The carriers' medians are weighted by the heat that each mode carries, and that of the free path needn't be the product of the other two. These medians follow whichever modes still carry the heat, so more scattering can raise them.", "Branches are counted from the lowest at each wavevector.", "The phonons' mesh has 3,375 wavevectors, and a listed mode's share of the heat is that of all its equivalent wavevectors together. The modes nearest Γ also stand for the longer waves that the mesh misses, so their shares, and those of the lowest frequencies, depend on the mesh.", "Tunnelling between branches is in the conductivity, and is left out of the shares of the heat and of the medians. Tunnelling isn't calculated again for any figure in grains, with one isotope or without four-phonon scattering.", "The grains' walls are taken to scatter every phonon.", "The heat capacity and the diffusivity too are the vibrations' alone.", "The supercells' electrons are smeared by 0.2 eV, which weakens any anomaly that comes from the Fermi surface.", "Wavevectors q are in the reciprocal axes of the conventional cell.", "The remaining notes are on the crystal's structure and ground state.", "r²SCAN can give a metal moments that are too large, or that the real one lacks, and can choose the wrong order."], "values": {"conductivity_W_per_m_K": 22, "isotopically_pure_conductivity_W_per_m_K": 22, "conductivity_in_100_nm_grains_W_per_m_K": 16, "lattice_thermal_diffusivity_mm2_per_s": 6.3, "isochoric_heat_capacity_MJ_per_m3_K": 3.53, "heat_carriers": {"median_free_path_nm": 23, "median_speed_km_per_s": 3.6, "median_lifetime_ps": 5.9, "percent_of_heat_capacity_that_carries_half_the_heat": 4.5}, "frequency_below_which_heat_is_carried_cm-1": {"50%": 142, "90%": 225}, "percent_of_heat_by_frequency_cm-1": {"0 to 50": 13, "50 to 100": 19, "100 to 150": 21, "150 to 200": 24, "200 to 250": 17, "250 to 300": 6}, "percent_of_heat_by_branch": {"1": 30, "2": 19, "3": 28, "4": 7, "5": 7, "6": 3, "7 to 12": 7}, "modes_that_carry_the_most_heat": [{"branch": 3, "at": "q = (2/15, 0, 0)", "equivalent_wavevectors": 6, "frequency_cm-1": 49, "speed_km_per_s": 6.1, "lifetime_ps": 96, "percent_of_heat": 4.6}, {"branch": 3, "at": "q = (1/15, 1/15, 1/15)", "equivalent_wavevectors": 8, "frequency_cm-1": 51, "speed_km_per_s": 7.4, "lifetime_ps": 23, "percent_of_heat": 2.3}, {"branch": 1, "at": "q = (1/15, 1/15, 1/15)", "equivalent_wavevectors": 8, "frequency_cm-1": 25, "speed_km_per_s": 3.7, "lifetime_ps": 84, "percent_of_heat": 2.1}, {"branch": 2, "at": "q = (1/15, 1/15, 1/15)", "equivalent_wavevectors": 8, "frequency_cm-1": 25, "speed_km_per_s": 3.7, "lifetime_ps": 84, "percent_of_heat": 2.1}, {"branch": 3, "at": "q = (1/5, 1/15, 1/15)", "equivalent_wavevectors": 24, "frequency_cm-1": 90, "speed_km_per_s": 6.8, "lifetime_ps": 10, "percent_of_heat": 1.8}, {"branch": 1, "at": "q = (1/5, 1/15, 1/15)", "equivalent_wavevectors": 24, "frequency_cm-1": 50, "speed_km_per_s": 4.4, "lifetime_ps": 24, "percent_of_heat": 1.7}, {"branch": 3, "at": "q = (4/15, 2/15, 0)", "equivalent_wavevectors": 24, "frequency_cm-1": 118, "speed_km_per_s": 6.3, "lifetime_ps": 9.2, "percent_of_heat": 1.3}, {"branch": 1, "at": "q = (4/15, 2/15, 0)", "equivalent_wavevectors": 24, "frequency_cm-1": 63, "speed_km_per_s": 4.6, "lifetime_ps": 18, "percent_of_heat": 1.2}], "heat_capacity_weighted_anharmonic_linewidth_percent_of_frequency": 0.82, "cubic_forces_at_classical_thermal_displacements_percent_of_harmonic": 17, "four_phonon_percent_of_heat_carrying_phonons_scattering": 11, "tunnelling_percent_of_conductivity": 2}, "structure": {"cell": {"a": 5.661}, "sites": [["Co", "8c", 0.25, 0.25, 0.25], ["Mn", "4a", 0, 0, 0], ["Al", "4b", 0.5, 0.5, 0.5]], "relaxed_in": "r²SCAN", "starting_structure": "a calculated one from the Materials Project"}, "ground_state": {"method": "r²SCAN", "program": "dft", "energy_above_hull_meV_per_atom": 0, "magnetic_order": "ferromagnetic"}, "notes_on_the_results": {"notes": ["The conductivity would be 17% higher without four-phonon scattering, and 3% lower in the relaxation-time approximation.", "Our own correction for the longest sound waves, which phono3py's mesh samples poorly, gives 6% of the conductivity.", "A separate calculation of its harmonic spectrum, by frozen waves, found no imaginary mode at its own wavevectors."]}, "run_times": {"this_property": ["Drawing of randomly displaced supercells: 1 s on 4 vCPUs (Intel Xeon).", "r²SCAN single point, 76 runs (spin-polarised): from 28 s (16 atoms, 100 k-points) to 6.3 min (32 atoms, 120 k-points) on 16 vCPUs, summing to 2.5 h.", "phono3py and FourPhonon, phonon Boltzmann transport with three-phonon scattering and randomly sampled four-phonon processes, after a fit of force constants to given forces (4 atoms, 3,375 three-phonon q-points): 88 s on 16 vCPUs (Intel Xeon).", "Together these used 41 vCPU-hours."]}}